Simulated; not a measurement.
{"formula": "PuWN3", "space_group": "R3c", "property": "plasma frequency and Fermi velocity", "method": {"name": "r²SCAN", "program": "The DFT code and BoltzTraP2 26.3.1", "known_error": "In our tests on 28 metals, its plasma frequencies missed the measured ones by 13% in the median and were mostly too high, most of all in the magnets Fe and FeSn, at 1.7 and 2.6 times the measured."}, "notes": ["BoltzTraP2 interpolated the bands from 1214 irreducible k-points. The sums over the Fermi surface are at 300 K, without spin–orbit coupling, averaged over magnetic domains. The plasma frequency is Drude's, unscreened. All electrons are taken to have one mean free path λ, which isn't calculated. Correlations that make electrons heavier are left out.", "In reality an actinide's 5f bands are much changed by spin–orbit coupling and by correlation, which are left out, so these figures are only a rough guide wherever those bands reach the Fermi level.", "These are the figures of the magnetic order that is given, and can change much with that order.", "The remaining notes are on the crystal's structure and ground state.", "A partly filled 5f shell has several states in r²SCAN, and a calculation can end in one that is up to 0.1 eV per atom above the lowest, with another gap and another ranking of the magnetic orders. In our tests, r²SCAN's volumes for metals with moments on plutonium ran from 6% too small to 10% too large.", "The ground state's moments on plutonium are the spins alone, without the orbital moments that spin–orbit coupling brings. The real moments on plutonium, and their order, may be quite different, and in many such metals they vanish.", "DFT can miss strong correlation in the 5f bands of plutonium, so the real states at the Fermi level may be quite different.", "r²SCAN can give a metal moments that are too large, or that the real one lacks, and can choose the wrong order."], "caution": "Some of these results are doubtful; see the notes after them.", "values": {"plasma_frequency_eV": 0.4, "rms_fermi_velocity_1e5_m_per_s": 1.47, "resistivity_times_mean_free_path_1e-16_ohm_m2": 649, "lowest_plasma_frequency_eV": 0.39, "highest_plasma_frequency_eV": 0.41, "resistivity_times_mean_free_path_along_best_axis_1e-16_ohm_m2": 629, "resistivity_times_mean_free_path_along_worst_axis_1e-16_ohm_m2": 659, "spin_polarisation_of_current_percent": -82}, "structure": {"cell": {"a": 5.603, "c": 13.834}, "sites": [["Pu", "6a", 0, 0, 0], ["W", "6a", 0, 0, 0.2404], ["N", "18b", 0.1013, 0.3377, 0.3042]], "relaxed_in": "r²SCAN", "starting_structure": "a calculated one, made by putting other elements into a structure from the Materials Project or the Crystallography Open Database and relaxing it with the learned potential PET-OMat"}, "ground_state": {"method": "r²SCAN", "program": "dft", "energy_above_hull_meV_per_atom": 19, "magnetic_order": "ferromagnetic", "kind_of_order_is_decided_in_this_method": false}, "notes_on_the_results": {"notes": ["The plasma frequency is 0.39 eV in the ab plane and 0.41 along c, with a root mean square of 0.40.", "The resistivity times λ is 659 × 10⁻¹⁶ Ω m² in the ab plane and 629 along c, with a harmonic mean of 649.", "The mean plasma frequency is 0.12 eV for the majority spin and 0.38 eV for the minority spin, which add in squares. In these sums the two spins have 0.03 and 0.01 states per eV and atom, with root-mean-square velocities of 0.51 and 2.92 × 10⁵ m/s. With one relaxation time, the current's spin polarisation is 82%, in favour of the minority spin.", "In this method it has few carriers, whose number rests on a slight overlap of the bands, so these figures are only rough.", "The remaining notes are on the crystal's structure and ground state.", "The crystal lies 19 meV per atom above another structure of this formula, one from Alexandria in space group Ama2.", "The magnetic order is undecided, since an order that lay near or below parallel spins in rougher runs has no final run on this structure.", "A distortion to a lower symmetry strains the crystal by up to 2.8% and shifts atoms by up to 0.09 Å, which is averaged out in the structure that is given.", "The ground state's bands, in r²SCAN, touch or overlap only slightly, and that functional can close a real gap.", "Spin–orbit coupling takes the ground state's density of states at the Fermi level from 0.04 to 0.00 per eV per atom."]}, "run_times": {"this_property": ["r²SCAN single point with band energies, 6 runs (10 atoms, 9×9×9 k-mesh, spin-polarised): from 69 s (bands at 164 k-points) to 2.3 min (bands at 320 k-points) on 16 vCPUs, summing to 11 min.", "BoltzTraP2, band interpolation and Boltzmann transport, 3 runs (10 atoms, 7 bands): from 4 s (164 irreducible k-points) to 9 s (1,214 irreducible k-points) on 4 vCPUs (AMD EPYC), summing to 18 s.", "Together these used 2.9 vCPU-hours."]}}